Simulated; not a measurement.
{"formula": "SrLa3Ru", "space_group": "Cmmm", "property": "Bader charges", "method": {"name": "r²SCAN, with Bader's analysis of the density", "program": "our DFT code", "known_error": "In our tests on over 100 crystals, our DFT code's and VASP's mean charges of an element differed by 0.01 e in the median, and by about 0.3 e at most, in perchlorates, where our DFT code's match a calculation with all the electrons."}, "notes": ["Sites are numbered by element in the order of the structure's list, and are given only where an element's atoms differ by 0.05 e or more.", "A Bader charge is not an oxidation state: in a salt it's usually smaller, and in an alloy it also counts how the atoms share the space.", "Our own script averages the atoms' charges, and gives any maximum of the density on a bond between two like atoms of a non-metal or metalloid to those atoms.", "Electrons between the atoms, as in an electride, count as an atom's unless the density has a maximum there."], "structure": {"cell": {"a": 8.21, "b": 16.23, "c": 5.706}, "sites": [["Sr", "4i", 0, 0.1253, 0], ["La", "4f", 0.25, 0.25, 0.5], ["La", "4h", 0.2702, 0, 0.5], ["La", "4i", 0, 0.3738, 0], ["Ru", "4j", 0, 0.3598, 0.5]], "relaxed_in": "r²SCAN", "starting_structure": "a calculated one from the Alexandria database"}, "values": {"mean_charges_e": {"Sr": 0.84, "La": 0.4, "Ru": -2.03}, "charges_of_unlike_sites_e": {"La1": 0.4, "La2": 0.42, "La3": 0.37}, "mean_basin_volumes_Å3": {"Sr": 31.7, "La": 41.2, "Ru": 34.7}}, "ground_state": {"method": "r²SCAN", "program": "our DFT code", "energy_above_hull_meV_per_atom": 55, "magnetic_order": "none"}, "run_times": {"this_property": ["Our DFT code, r²SCAN single point with Bader charges (10 atoms, 240 k-points): 47 s on 4 vCPUs (AMD EPYC)."]}}